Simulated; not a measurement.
{"formula": "Cs2KTlF6", "space_group": "C2/m", "property": "relaxed structure and formation energy", "method": {"name": "r²SCAN", "program": "our DFT code", "known_error": "On oxides and halides in our tests, it missed measured formation enthalpies by 0.07 eV per atom and volumes by 1% on average. Its competing phases and elements may have used any of our builds. Put on one zero, their energies agreed within 0.13 meV per atom in nine of ten, but about one magnetic run in fifty ended in another state."}, "notes": ["A learned potential took the relaxation's first steps, and DFT finished it. No distortion of lower symmetry was looked for, except any that an order of spins or orbitals brings, so the crystal may be unstable against one.", "The values with spin–orbit coupling rest on a further run, with no atom moved. All the others leave it out. In our tests on six compounds, our DFT code and VASP differed by 0.01 eV per atom on average in the coupling's effect on the formation energy.", "The hull is built from a list of measured and predicted phases of these elements, in the same method. Most of those were relaxed by a learned potential and then loosely by DFT, which in a few left the potential's cell as it was.", "Without spin–orbit coupling, which lowers free atoms of Tl, Pb, Bi and Po, the cohesive energy is too high.", "A label such as F1 counts that element's sites, in the structure's order.", "The formation energy is relative to bcc Cs, bcc K, hcp Tl and F₂ molecules.", "The gap of a halide in r²SCAN is typically 25 to 35% too narrow, by our tests."], "caution": "Some of these results are doubtful; see the notes after them.", "structure": {"cell": {"a": 11.5, "b": 6.618, "c": 6.678, "beta": 125.38}, "sites": [["Cs", "4i", 0.2495, 0, 0.7488], ["K", "2a", 0, 0, 0], ["Tl", "2d", 0, 0.5, 0.5], ["F", "4i", 0.2701, 0, 0.2345], ["F", "8j", 0.0184, 0.2687, 0.2895]], "relaxed_in": "r²SCAN", "before_relaxation": {"source": "a calculated one from the Alexandria database", "space_group": "C2/m", "cell": {"a": 11.678, "b": 6.721, "c": 6.814, "beta": 125.33}, "sites": [["Cs", "4i", 0.2488, 0, 0.7459], ["K", "2a", 0, 0, 0], ["Tl", "2d", 0, 0.5, 0.5], ["F", "4i", 0.272, 0, 0.2195], ["F", "8j", 0.0283, 0.2689, 0.3015]]}}, "values": {"formation_energy_eV_per_atom": -2.688, "energy_above_hull_meV_per_atom": 0, "cohesive_energy_eV_per_atom": 3.64, "band_gap_eV": 4.58, "gap_is_direct": false, "least_direct_gap_eV": 4.78, "density_g_per_cm3": 4.99, "volume_Å3_per_atom": 20.72, "magnetic_order": "none", "formation_energy_with_spin_orbit_eV_per_atom": -2.675, "band_gap_with_spin_orbit_eV": 4.56, "least_direct_gap_with_spin_orbit_eV": 4.75, "dimensions_of_bonding": 3, "is_polar": false, "nearest_neighbours_Å": {"Tl–F": 2.17, "K–F": 2.54, "Cs–F": 3.11}, "neighbours": {"Cs": "12 F at 3.11 to 3.58 Å [CsF₁₂ cuboctahedron]", "K": "6 F at 2.54 Å [KF₆ octahedron]", "Tl": "6 F at 2.17 Å [TlF₆ octahedron]", "F1": "1 Tl at 2.17 Å, 1 K at 2.54 Å and 4 Cs (1 at 3.11, 2 at 3.32 and 1 at 3.58 Å)", "F2": "1 Tl at 2.17 Å, 1 K at 2.54 Å and 4 Cs at 3.19 to 3.47 Å"}, "lowest_mixture_of_other_formulas": [{"formula": "Cs3TlF6", "space_group": "P2_1/c", "share_of_atoms": 0.667, "formation_energy_eV_per_atom": -2.65, "structure_is_from": "OQMD"}, {"formula": "K2TlF5", "space_group": "Pnma", "share_of_atoms": 0.267, "formation_energy_eV_per_atom": -2.596, "structure_is_from": "Alexandria"}, {"formula": "KF", "space_group": "Fm-3m", "share_of_atoms": 0.067, "formation_energy_eV_per_atom": -2.929, "structure_is_from": "the Materials Project"}], "energy_above_that_mixture_meV_per_atom": -34}, "notes_on_the_results": {"notes": ["Another structure of this formula, one from the Materials Project in space group Fm-3m, is level with the crystal, and has nearly the same volume.", "No moments survive from a start with parallel spins.", "The band gap is indirect, from the zone-boundary point k = (0, 0, 0.5) to Γ. The least direct gap lies at Γ. Here k is in the reciprocal axes of the conventional cell."]}, "run_times": {"relaxation_and_ground_state": ["The learned potential PET-MAD, first guess at the structure, which DFT may not use (10 atoms): 15 s on 4 vCPUs (AMD EPYC).", "Our DFT code, r²SCAN single point, 3 runs (10 atoms): from 9 s (3×3×3 k-mesh) to 26 s (192 k-points) on 4 vCPUs (Intel Xeon), summing to 49 s.", "Our DFT code, r²SCAN relaxation (10 atoms, 48 k-points, 5 steps): 23 s on 4 vCPUs (Intel Xeon).", "Our DFT code, r²SCAN single point with band energies (10 atoms, 48 k-points, bands at 111 k-points): 13 s on 16 vCPUs (Intel Xeon).", "Our DFT code, r²SCAN single point with band energies, 2 runs (10 atoms, 48 k-points): 18 s (bands at 27 k-points) and 26 s (bands at 66 k-points) on 4 vCPUs (Intel Xeon).", "Our DFT code, r²SCAN+SOC single point with band energies (10 atoms, 3×3×3 k-mesh, bands at 10 k-points): 4 s on 16 vCPUs (AMD EPYC).", "Together these used 13 vCPU-minutes."]}}